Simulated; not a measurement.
{"formula": "Sr3PbNiO6", "space_group": "R-3c", "property": "band gap", "method": {"name": "HSE06, without phonons or spin–orbit coupling, but for the values that name the coupling", "program": "dft", "known_error": "In our tests on 44 magnetic insulators of 3d metals, HSE06 missed the measured gap, mostly an edge of absorption, by 0.7 eV on average, and was usually too wide."}, "notes": ["Whether the gap is direct is judged in the zone of the magnetic cell, which is twice as large as the crystal's primitive cell and folds its bands.", "That is with the moments along c, and is only an estimate, since a magnet's band edges may be other states in the two methods.", "The remaining notes are on the crystal's structure and ground state.", "r²SCAN+U can choose the wrong magnetic order, or give one to a crystal that really has none."], "values": {"band_gap_eV": 2.18, "gap_type": "indirect", "least_direct_gap_eV": 2.23, "band_gap_with_spin_orbit_eV": 2.2, "sizes_of_the_largest_moments_within_atomic_spheres_μB": {"Ni": 1.68}}, "structure": {"cell": {"a": 9.711, "c": 11.369}, "sites": [["Sr", "18e", 0.3723, 0, 0.25], ["Pb", "6a", 0, 0, 0.25], ["Ni", "6b", 0, 0, 0], ["O", "36f", 0.0202, 0.1766, 0.3836]], "relaxed_in": "r²SCAN+U (U = 2.4 eV on Ni)", "starting_structure": "a calculated one from the Materials Project"}, "ground_state": {"method": "r²SCAN+U", "program": "dft", "energy_above_hull_meV_per_atom": 0, "band_gap_eV": 1.25, "band_gap_with_spin_orbit_eV": 1.27, "magnetic_order": "antiferromagnetic"}, "notes_on_the_results": {"notes": ["The gap with spin–orbit coupling is HSE06's, plus the 0.02 eV that the coupling adds to the gap in r²SCAN+U on this structure."]}, "run_times": {"this_property": ["HSE06 single point with band energies (44 atoms, 12 k-points, bands at 6 k-points, spin-polarised): 78 s on 32 vCPUs (AMD EPYC)."]}}